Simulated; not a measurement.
{"formula": "VNi2P3", "space_group": "Pmc2_1", "property": "optical response and colour of a metal", "method": {"name": "r²SCAN", "program": "dft", "known_error": "In our tests on 21 metals, its reflectance near 633 nm missed the measured one by 4 percentage points in the median, but by 19 to 28 in copper, TiN and AuAl₂, and in an earlier test by 38 in VN."}, "notes": ["The spectrum is that of independent particles, without local fields or spin–orbit coupling. The free electrons' damping isn't calculated, but taken as 0.1 eV. The transitions between bands are smeared by 0.1 eV, and their lifetimes, which would smooth peaks and dips, are left out.", "A reflectance is a flat surface's at normal incidence, and the colour is that of its mirror reflection in daylight. They and ε are means over polarisations. The film is free-standing and has that mean ε, and the sunlight is AM1.5G. The sphere is far smaller than the wavelength, and a value for a range is a mean over photon energy.", "The lowest plasmon is taken as the first energy at which ε₁ rises through zero with an ε₂ under 2, or under 5 if that zero is sharp. The strongest peak of energy loss can lie far higher. Over 8 eV ε₁ often grazes zero, so the plasmon can be many eV wide, and another zero could have counted. Its energy hasn't been tested against measurement."], "structure": {"cell": {"a": 3.223, "b": 8.72, "c": 5.2}, "sites": [["V", "2a", 0, 0.1091, 0], ["Ni", "2a", 0, 0.2234, 0.4998], ["Ni", "2b", 0.5, 0.4755, 0.5137], ["P", "2a", 0, 0.3798, 0.8316], ["P", "2b", 0.5, 0.0717, 0.6639], ["P", "2b", 0.5, 0.2837, 0.2036]], "relaxed_in": "r²SCAN", "starting_structure": "a calculated one from the Alexandria database"}, "values": {"unscreened_plasma_energy_of_free_electrons_eV": 3.04, "least_unscreened_plasma_energy_over_polarisations_eV": 2.58, "polarisation_of_plasmon_and_onset": "along a", "lowest_plasmon_eV": 21.65, "interband_onset_eV": null, "reflectance_percent": {"450 nm": 46, "550 nm": 48, "633 nm": 49, "650 nm": 49}, "permittivity_at_633_nm": {"ε1": 5.3, "ε2": 18}, "interband_ε2": {"0.5 eV": 59, "0.75 eV": 40, "1 eV": 34, "1.25 eV": 26, "1.5 eV": 23, "2 eV": 18, "3 eV": 15, "5 eV": 14}, "colour_CIELAB": {"L*": 75, "a*": 0, "b*": 2, "C*": 2}, "sunlight_absorbed_by_an_opaque_piece_percent": 47, "daylight_through_a_10_nm_film_percent": 25, "width_of_hyperbolic_range_eV": 0.0, "absorption_of_a_small_sphere_in_water_um2_per_um3": {"400 to 700 nm": 12, "700 to 1350 nm": 5.2}, "mean_interband_ε2_from_800_to_2500_nm": 34}, "ground_state": {"method": "r²SCAN", "program": "dft", "energy_above_hull_meV_per_atom": 44, "magnetic_order": "none"}, "notes_on_the_results": {"notes": ["The free electrons' plasma energy is 3.04 eV (3.3 along a, 2.6 along b and 3.2 along c). The plasmon is given for light polarised along a, where the crystal conducts best. That polarisation's ε₁ first rises through zero at 1.31 eV, but with an ε₂ of 23 that is too damped to count as a plasmon. The lowest zero that is sharp, or has little loss, is the plasmon at 21.65 eV.", "For light polarised along a, the ε₂ of the transitions between bands is already over 1 at 0.3 eV, the lowest energy that is looked at, so no onset is given. A clear window, in which it stays under 1 just above the plasmon, is looked for only where the plasmon lies under 5 eV.", "At 633 nm, depending on the polarisation, it reflects 50% along a, 47% along b and 49% along c, a contrast of 3 points.", "The absorption of a small sphere of it in water has no strong, clear peak between 0.5 and 5 eV, but rises to 35 μm² per μm³ by 5 eV. The sphere's plasmon needs ε₁ near −3.5 and a small ε₂.", "From 0.42 eV to 1.30 eV, ε₁ is negative for one polarisation and positive for another, and that is the widest of several such stretches. But to count as hyperbolic it has to be larger in size than ε₂ in both, and no such range is 0.05 eV wide. Within that stretch it comes nearest at 0.84 eV, where ε is −13 + 43i along a, 10 + 35i along b and 4.3 + 31i along c."]}, "run_times": {"this_property": ["r²SCAN single point with independent-particle optics (12 atoms, 432 k-points, 216-point k-mesh for the optics, 144 bands, k·p interpolation between the k-points): 2.3 min on 4 vCPUs (AMD EPYC)."]}}